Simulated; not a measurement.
{"formula": "La6Rh2IrN", "space_group": "R3", "property": "optical response and colour of a metal", "method": {"name": "r²SCAN", "program": "dft", "known_error": "In our tests on 21 metals, its reflectance near 633 nm missed the measured one by 4 percentage points in the median, but by 19 to 28 in copper, TiN and AuAl₂, and in an earlier test by 38 in VN."}, "notes": ["The spectrum is that of independent particles, without local fields or spin–orbit coupling. The free electrons' damping isn't calculated, but taken as 0.1 eV. The transitions between bands are smeared by 0.1 eV, and their lifetimes, which would smooth peaks and dips, are left out.", "A reflectance is a flat surface's at normal incidence, and the colour is that of its mirror reflection in daylight. They and ε are means over polarisations. The film is free-standing and has that mean ε, and the sunlight is AM1.5G. The sphere is far smaller than the wavelength, and a value for a range is a mean over photon energy. The dip is the lowest clear local minimum from 390 to 750 nm, and its place is only rough.", "r²SCAN misplaces the f levels of La, so the transitions from or to them are unreliable.", "The lowest plasmon is taken as the first energy at which ε₁ rises through zero with an ε₂ under 2, or under 5 if that zero is sharp. The strongest peak of energy loss can lie far higher. Over 8 eV ε₁ often grazes zero, so the plasmon can be many eV wide, and another zero could have counted. Its energy hasn't been tested against measurement."], "structure": {"cell": {"a": 7.049, "c": 19.371}, "sites": [["La", "9b", 0.0117, 0.7048, 0], ["La", "9b", 0.035, 0.3496, 0.505], ["Rh", "3a", 0, 0, 0.1032], ["Rh", "3a", 0, 0, 0.5887], ["Ir", "3a", 0, 0, 0.4142], ["N", "3a", 0, 0, 0.9104]], "relaxed_in": "r²SCAN", "starting_structure": "a calculated one from the Alexandria database"}, "values": {"unscreened_plasma_energy_of_free_electrons_eV": 0.83, "least_unscreened_plasma_energy_over_polarisations_eV": 0.51, "polarisation_of_plasmon_and_onset": "across c", "lowest_plasmon_eV": 10.82, "interband_onset_eV": null, "reflectance_percent": {"450 nm": 44, "550 nm": 45, "633 nm": 45, "650 nm": 45}, "permittivity_at_633_nm": {"ε1": 4.8, "ε2": 16}, "dip_in_reflectance": {"wavelength_nm": 460, "reflectance_percent": 44}, "interband_ε2": {"0.5 eV": 63, "0.75 eV": 41, "1 eV": 28, "1.25 eV": 20, "1.5 eV": 18, "2 eV": 15, "3 eV": 15, "5 eV": 7.5}, "colour_CIELAB": {"L*": 73, "a*": 0, "b*": 0, "C*": 0}, "sunlight_absorbed_by_an_opaque_piece_percent": 50, "daylight_through_a_10_nm_film_percent": 29, "width_of_hyperbolic_range_eV": 0.0, "absorption_of_a_small_sphere_in_water_um2_per_um3": {"400 to 700 nm": 14, "700 to 1350 nm": 6.6}, "mean_interband_ε2_from_800_to_2500_nm": 32}, "ground_state": {"method": "r²SCAN", "program": "dft", "energy_above_hull_meV_per_atom": 93, "magnetic_order": "none"}, "notes_on_the_results": {"notes": ["The free electrons' plasma energy is 0.83 eV (0.9 across c and 0.5 along c). The plasmon is given for light polarised across c, where the crystal conducts best. That polarisation's ε₁ first rises through zero at 1.01 eV, but with an ε₂ of 25 that is too damped to count as a plasmon. The lowest zero that is sharp, or has little loss, is the plasmon at 10.82 eV.", "For light polarised across c, the ε₂ of the transitions between bands is already over 1 at 0.3 eV, the lowest energy that is looked at, so no onset is given. A clear window, in which it stays under 1 just above the plasmon, is looked for only where the plasmon lies under 5 eV.", "At 633 nm, depending on the polarisation, it reflects 43% across c and 50% along c, a contrast of 6 points by the unrounded values.", "The absorption of a small sphere of it in water has no strong, clear peak between 0.5 and 5 eV, but rises to 71 μm² per μm³ by 5 eV. The sphere's plasmon needs ε₁ near −3.5 and a small ε₂.", "From 0.73 eV to 1.01 eV, ε₁ is negative for one polarisation and positive for another, and that is the widest of several such stretches. But to count as hyperbolic it has to be larger in size than ε₂ in both, and no such range is 0.05 eV wide. Within that stretch it comes nearest at 0.88 eV, where ε is −2.0 + 32i across c and 4.8 + 36i along c."]}, "run_times": {"this_property": ["r²SCAN single point with independent-particle optics (10 atoms, 6×6×6 k-mesh, 225 bands, k·p interpolation between the k-points): 3.8 min on 4 vCPUs (Intel Xeon)."]}}